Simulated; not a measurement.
{"material": "amorphous Ti₃₈Ge₃₃Ta₂₉ oxide", "nominal_atomic_percent": {"Ge": 10.49, "O": 68.2, "Ta": 9.22, "Ti": 12.08}, "how_its_cells_were_made": "The learned potential PET-MAD-S 1.6 cooled 6 melts of about 100 atoms (starting temperature 3600 to 4400 K) at 79 to 97 K/ps, with its pressure corrected to DFT's, to 45% of their starting temperature, and then to 300 K in a few ps. VASP, in r²SCAN+rVV10 without spin, then relaxed each glass's atoms and volume at 0 K. Springs kept the hot anions from pairing. So fast a quench leaves more disorder than a real glass has, and the composition may really crystallise or unmix.", "cells": 6, "density": {"method": "The volume that VASP's r²SCAN+rVV10 gave after the learned potential's quench.", "known_error": "It was 4% from the measured density (root mean square) in 45 oxide glasses and dense films.", "g_per_cm3": 4.93}, "thermal_conductivity": {"method": "Calculated by the harmonic theory of Allen and Feldman, in r²SCAN+rVV10 without spin, by our plane-wave PAW DFT code. That relaxed each cell's atoms again at its volume, to 0.003 eV/Å, and found its force constants by perturbation theory, at 500 eV and Γ. They were interpolated to 4×4×4 wavevectors, with the long-ranged forces of the Born charges. A mode's diffusivity sums its couplings to the others by the heat flux, and we gave that sum's delta function a Gaussian's standard deviation of 1.1 to 1.2 meV, which is four spacings of the lower half of the modes. The modes have Bose–Einstein statistics, and the structure is frozen at every temperature. Anharmonicity, the long free paths of sound waves, any electrons' heat and a film's interfaces are left out.", "known_error": "It usually reads low, and it failed its check on films. For about 55 bulk oxide glasses at room temperature, it gave a median 0.8 of the measured value, and 0.65 to 1.1 for eight in ten. About a quarter of those were measured as diffusivities, which we multiplied by our own heat capacities. For 19 oxide and nitride films the median was 0.8 too, but that range was 0.5 to 1.6, and it predicted the changes between one laboratory's films no better than assuming none. In–Zn and In–Ga–Zn oxides read 0.45 to 0.75, and no oxide of Hf or Zr could be checked. Other temperatures are nearly unchecked, and the cold values can be much lower still, as Si₃N₄'s was at 100 K.", "numerical_tests": "In tests on three to fourteen oxide cells each, other k-points, a higher cutoff or HSE06 moved the value at 300 K by under 2%. Twice the atoms moved Al₂O₃'s by 2%, and SiO₂'s by −1 ± 8%. VASP's force constants, with our own sum, agreed within 3% in two cells.", "cautions": ["Some of these results are doubtful; see the notes after them."], "at_300_k_w_per_m_k": 0.723, "its_standard_error_over_the_cells": 0.02, "by_cell_at_300_k_w_per_m_k": {"1": 0.663, "2": 0.736, "3": 0.808, "4": 0.671, "5": 0.72, "6": 0.741}, "thermal_diffusivity_at_300_k_mm2_per_s": 0.335, "by_temperature_w_per_m_k": {"100 K": 0.383, "150 K": 0.514, "200 K": 0.606, "250 K": 0.673, "300 K": 0.723, "400 K": 0.79, "500 K": 0.831, "600 K": 0.856}, "notes_on_the_results": {"cautions": ["In cells 3 and 5, some interpolated modes away from Γ are imaginary, and are left out."]}}, "minimum_thermal_conductivity": {"method": "Cahill and Pohl's formula, for comparison, with the speeds of sound from Voigt's averages of VASP's r²SCAN+rVV10 elastic constants. For those a learned potential proposed how the ions follow a strain.", "known_error": "For about 75 oxides and nitrides, the value at 300 K was a median 1.0 times the measured one, and 0.7 to 1.6 for eight in ten. Such cells' Young's moduli average about a fifth under the measured ones, so the speeds are probably a tenth low.", "longitudinal_and_transverse_speeds_km_per_s": [4.26, 2.4], "at_300_k_w_per_m_k": 0.81, "at_high_temperature_w_per_m_k": 0.87}, "thermodynamics": {"method": "Our harmonic sums over the same r²SCAN+rVV10 modes of our DFT code, at constant volume.", "known_error": "They weren't checked against measurements. They leave out anharmonicity, expansion, the glass transition and the configurational entropy.", "heat_capacity_j_per_g_k": {"100 K": 0.183, "150 K": 0.272, "200 K": 0.342, "250 K": 0.396, "300 K": 0.437, "400 K": 0.493, "500 K": 0.527, "600 K": 0.548}, "vibrational_entropy_at_300_k_j_per_k_and_mole_of_atoms": 19.2, "zero_point_energy_mev_per_atom": 75.3}, "vibrations": {"method": "Our sums over the same harmonic r²SCAN+rVV10 modes and Allen–Feldman diffusivities of our DFT code, with the cells pooled. A participation ratio is 1 where all atoms share a mode's energy equally.", "known_error": "They weren't checked against measurements. In four cells of various glasses, VASP's wavenumbers agreed within about 5 cm⁻¹ (root mean square). So small a cell describes the lowest band poorly, and overstates a localised mode's participation ratio.", "columns": ["per cent of the modes", "their mean diffusivity in mm²/s", "per cent of the conductivity at 300 K", "their mean participation ratio at Γ", "per cent of the infrared intensity at Γ, by the Born charges of every cell"], "by_wavenumber_per_cm": {"0 to 100": [9.5, 0.584, 22.7, 0.29, 0.6], "100 to 200": [16.6, 0.398, 26.2, 0.42, 2.8], "200 to 300": [17.2, 0.338, 21.3, 0.44, 10.5], "300 to 400": [13.6, 0.264, 11.9, 0.38, 10.4], "400 to 500": [10.7, 0.19, 5.8, 0.26, 12.0], "500 to 600": [8.8, 0.177, 3.8, 0.21, 15.0], "600 to 700": [6.2, 0.225, 2.7, 0.17, 19.0], "700 to 800": [6.7, 0.241, 2.5, 0.2, 18.5], "800 to 900": [5.3, 0.298, 1.9, 0.2, 7.6], "900 to 1000": [4.7, 0.225, 1.0, 0.14, 3.1], "1000 to 1100": [0.7, 0.096, 0.1, 0.06, 0.5]}}, "dielectric_response": {"method": "Perturbation theory in r²SCAN+rVV10 by our DFT code, on a shifted 2×2×2 mesh, with the ions' part from the harmonic modes at Γ. One soft mode can dominate that part in a cell, so these are medians over every cell.", "known_error": "These weren't themselves checked against measurements. In 356 oxide cells both constants were a median 2% above those of a method in VASP, whose static constant erred by about 25% against measured oxides. That one was 1.6 to 1.8 times too high for five of nine films with much La or Zr, and only 0.4 to 0.6 of the four highest measured constants, those of Nb₂O₅, SrTa₂O₆, LaLuO₃ and a bismuth borate.", "electronic_dielectric_constant": 3.89, "static_dielectric_constant": 14.6, "mean_born_charges_e": {"Ge": 3.78, "O": -2.27, "Ta": 6.07, "Ti": 4.78}}, "run_times": ["r²SCAN+rVV10 relaxation, perturbation theory with a field and Allen–Feldman sums in our DFT code, 6 runs (97 to 104 atoms): 557 to 695 s each on 16 vCPUs (AMD EPYC)."]}